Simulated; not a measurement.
{"formula": "YPtGe2", "space_group": "Cmcm", "property": "optical response and colour of a metal", "method": {"name": "r²SCAN", "program": "dft", "known_error": "In our tests on 21 metals, its reflectance near 633 nm missed the measured one by 4 percentage points in the median, but by 19 to 28 in copper, TiN and AuAl₂, and in an earlier test by 38 in VN."}, "notes": ["The spectrum is that of independent particles, without local fields or spin–orbit coupling. The free electrons' damping isn't calculated, but taken as 0.1 eV. The transitions between bands are smeared by 0.1 eV, and their lifetimes, which would smooth peaks and dips, are left out.", "A reflectance is a flat surface's at normal incidence, and the colour is that of its mirror reflection in daylight. They and ε are means over polarisations. The film is free-standing and has that mean ε, and the sunlight is AM1.5G. The sphere is far smaller than the wavelength, and a value for a range is a mean over photon energy.", "The lowest plasmon is taken as the first energy at which ε₁ rises through zero with an ε₂ under 2, or under 5 if that zero is sharp. The strongest peak of energy loss can lie far higher. Over 8 eV ε₁ often grazes zero, so the plasmon can be many eV wide, and another zero could have counted. Its energy hasn't been tested against measurement."], "caution": "The crystal's structure or ground state is in some doubt; see the notes after the results.", "values": {"unscreened_plasma_energy_of_free_electrons_eV": 4.43, "least_unscreened_plasma_energy_over_polarisations_eV": 3.11, "polarisation_of_plasmon_and_onset": "along a", "lowest_plasmon_eV": 16.58, "interband_onset_eV": null, "reflectance_percent": {"450 nm": 50, "550 nm": 49, "633 nm": 51, "650 nm": 52}, "permittivity_at_633_nm": {"ε1": 0.17, "ε2": 15}, "interband_ε2": {"0.5 eV": 50, "0.75 eV": 46, "1 eV": 39, "1.25 eV": 26, "1.5 eV": 19, "2 eV": 15, "3 eV": 13, "5 eV": 8.4}, "colour_CIELAB": {"L*": 76, "a*": 0, "b*": 0, "C*": 0}, "sunlight_absorbed_by_an_opaque_piece_percent": 42, "daylight_through_a_10_nm_film_percent": 28, "width_of_hyperbolic_range_eV": 0.0, "absorption_of_a_small_sphere_in_water_um2_per_um3": {"400 to 700 nm": 16, "700 to 1350 nm": 6.2}, "mean_interband_ε2_from_800_to_2500_nm": 36}, "structure": {"cell": {"a": 4.097, "b": 17.492, "c": 4.37}, "sites": [["Y", "4c", 0, 0.1043, 0.25], ["Pt", "4c", 0, 0.3281, 0.25], ["Ge", "4c", 0, 0.4663, 0.25], ["Ge", "4c", 0, 0.7454, 0.25]], "relaxed_in": "r²SCAN", "starting_structure": "a calculated one from the Alexandria database"}, "ground_state": {"method": "r²SCAN", "program": "dft", "energy_above_hull_meV_per_atom": 64, "magnetic_order": "none"}, "notes_on_the_results": {"notes": ["The free electrons' plasma energy is 4.43 eV (5.2 along a, 3.1 along b and 4.6 along c). The plasmon is given for light polarised along a, where the crystal conducts best. That polarisation's ε₁ first rises through zero at 1.86 eV, but with an ε₂ of 11 that is too damped to count as a plasmon. The lowest zero that is sharp, or has little loss, is the plasmon at 16.58 eV.", "For light polarised along a, the ε₂ of the transitions between bands is already over 1 at 0.3 eV, the lowest energy that is looked at, so no onset is given. A clear window, in which it stays under 1 just above the plasmon, is looked for only where the plasmon lies under 5 eV.", "At 633 nm, by axis, ε is 1.9 + 10i along a, 8.9 + 20i along b and −10 + 16i along c. Depending on the polarisation, it reflects 39% along a, 48% along b and 65% along c, a contrast of 26 points.", "The absorption of a small sphere of it in water has no strong, clear peak between 0.5 and 5 eV, but rises to 55 μm² per μm³ by 5 eV. The sphere's plasmon needs ε₁ near −3.5 and a small ε₂.", "From 3.75 eV to 6.80 eV, ε₁ is negative for one polarisation and positive for another, and that is the widest of several such stretches. But to count as hyperbolic it has to be larger in size than ε₂ in both, and no such range is 0.05 eV wide. Within that stretch it comes nearest at 5.47 eV, where ε is 1.5 + 6.3i along a, −1.9 + 7.8i along b and −0.79 + 7.5i along c.", "The remaining notes are on the crystal's structure and ground state.", "The crystal lies 64 meV per atom above another structure of this formula, one from the Materials Project in space group Immm."]}, "run_times": {"this_property": ["r²SCAN single point with independent-particle optics (8 atoms, 384 k-points, 192-point k-mesh for the optics, 124 bands, k·p interpolation between the k-points): 2.0 min on 4 vCPUs (Intel Xeon)."]}}